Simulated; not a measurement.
{"formula": "RbLiCd3O4", "space_group": "Cm", "property": "band gap", "method": {"name": "HSE06, without phonons or spin–orbit coupling, but for the values that name the coupling", "program": "dft", "known_error": "In our tests on 31 oxides and halides of Zn, Cd, Ga, In, Ge, Sn or Sb, HSE06's gap was nearly always narrower than the measured one, by 0.55 eV on average."}, "structure": {"cell": {"a": 11.984, "b": 3.688, "c": 8.638, "beta": 133.1}, "sites": [["Rb", "2a", 0, 0, 0], ["Li", "2a", 0.2121, 0, 0.6293], ["Cd", "2a", 0.3856, 0, 0.2429], ["Cd", "2a", 0.6383, 0, 0.8055], ["Cd", "2a", 0.7942, 0, 0.4714], ["O", "2a", 0.2726, 0, 0.9043], ["O", "2a", 0.4016, 0, 0.6608], ["O", "2a", 0.6278, 0, 0.5107], ["O", "2a", 0.7551, 0, 0.1882]], "relaxed_in": "r²SCAN", "starting_structure": "a calculated one, made by putting other elements into a structure from the Materials Project or the Crystallography Open Database and relaxing it with the learned potential PET-OMat"}, "values": {"band_gap_eV": 2.1, "gap_type": "direct", "valence_top_at": "Γ", "conduction_bottom_at": "Γ", "least_direct_gap_eV": 2.1, "band_gap_with_spin_orbit_eV": 2.1}, "ground_state": {"method": "r²SCAN", "program": "dft", "energy_above_hull_meV_per_atom": 3, "band_gap_eV": 1.21, "magnetic_order": "none"}, "notes_on_the_results": {"notes": ["Spin–orbit coupling doesn't change the gap in r²SCAN on this structure, and so is taken not to change HSE06's."]}, "run_times": {"this_property": ["HSE06 single point with band energies (9 atoms, 135 k-points, bands at 6 k-points): 42 s on 16 vCPUs (Intel Xeon).", "r²SCAN+SOC single point with band energies (9 atoms, 72 k-points, with a search for the band edges over many further k-points): 23 s on 16 vCPUs (Intel Xeon).", "Together these used 17 vCPU-minutes.", "Of these, the runs added for a study of the band edges with spin–orbit coupling (methods run: r²SCAN+SOC) used 6.1 vCPU-minutes.", "A calculation may also rest on runs that weren't added for it."]}}